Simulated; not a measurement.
{"fragment": "H", "formula": "H", "covered_by": "NH*, 4 in the cell, or 4.0 a nm²", "face": "Rh(111)", "about": "Part of a network of reactions for the thermal atomic layer deposition of Rh on itself. The slab was cut from the crystal at rev-vdW-DF2's lattice (a = 3.811 Å), and is 6.6 Å thick, with its lowest 50% of atoms held. In rev-vdW-DF2's tests of this slab with Cl, CO and an adatom, a finer k-mesh than the energies' moved an energy of adsorption by up to 0.01 eV (0.6%), a wider cell (where the site was the same) by 0.04 eV (2.1%), and more held layers by 0.06 eV (3.0%), where the percentages are of those energies' mean size. The clean slab has no moment in rev-vdW-DF2, but r²SCAN+rVV10 has a magnetic state that is 3 meV an atom lower, which isn't used.", "method": "Plane-wave PAW DFT in our DFT code. rev-vdW-DF2 made the structures and vibrations, from starts that learned potentials proposed, and r²SCAN+rVV10, optB88-vdW and RPBE are single points on those structures. optB88-vdW is close kin to rev-vdW-DF2, so their agreement shows little. RPBE has no dispersion, so it binds large fragments too weakly, to the slab and to each other. A star marks what is adsorbed. Energies are electronic, with no zero-point energy unless they say so. PET-MAD ran with D3 dispersion. The slab is Rh64, with its lowest 32 atoms held, in a cell of 1.01 nm² by 22.5 Å, with a dipole correction. Its k-mesh is 2×2 shifted for structures and 3×3 shifted for energies, which are extrapolated from a Gaussian smearing of 0.2 eV. Each energy had a search for lower electronic states. rev-vdW-DF2's also tested for a magnet, and the other methods have spin only where it found one. In a bond or a structure the slab's atoms are marked (s) and the layer's (l), and z is from the slab's highest atom under the layer alone. Atoms count as bonded within 1.22 times the sum of their covalent radii plus 0.1 Å, and hollows of different stacking aren't told apart. Wavenumbers are with the slab held still, so by the reduced mass the stretch of a bond to one of its atoms is too low, by up to about half where that atom is much the lighter. The layer is held still too, so the stretch of a heavy atom's bond to one of its light atoms can be several times too low. The layer's copies are spectators, and whatever the equation names is added to them. Every structure has that same count, which stay whole on the slab but are arranged anew, and its energy is taken against the layer alone, as its own search arranged it, which needn't be the lowest way. What is added can squeeze the spectators into the rest of a small cell, which can cost more than on a wide face at this coverage. Only a metal atom that is added, bare or in a complex, may bond to spectators, and not if one of its ligands is their like. Any other bond to one counts as another species, and so as another step. Whether such a layer would form, or last at a process's temperature, isn't tested here.", "the_layer_alone_in_rev-vdW-DF2": {"copies_by_their_bonds": {"N to 3 Rh": 4}}, "known_errors": ["Against 9 binding energies of H, O and small molecules on Ru, Rh and Ir, derived from measurements, the mean absolute error was 0.33 eV (29% of the mean size) in rev-vdW-DF2, 0.49 (43%) in r²SCAN+rVV10, 0.33 (29%) in optB88-vdW and 0.29 (25%) in RPBE. In rev-vdW-DF2, all of them were too strong. RPBE's error is mostly that of NH₃ and two alkanes, which it binds too weakly or not at all. In rev-vdW-DF2, 7 differences between them of over 0.2 eV (0.61 on average) were 25% off, and 100% had the right sign. So rev-vdW-DF2 missed our pass mark (0.2 eV and 25%, with differences under 50% off and 85% right in sign). Trends between faces are barely tested. No measured case had a halogen, a precursor or a large ligand, or was on Mo or a compound.", "That check is of clean faces. Among spectators only two values were checked, water's binding among O on Ru and CO's barrier to burning among O on Rh (with 0.44 of a layer, against the measured 0.5), and the mean absolute error was 0.18 eV (20% of the mean size) in rev-vdW-DF2, 0.33 (37%) in r²SCAN+rVV10, 0.18 (21%) in optB88-vdW and 0.27 (30%) in RPBE. These are too few for a pass.", "A lower arrangement may exist. A fragment that is no step's reactant has seldom had such a start.", "Of 161 random states and tops on covered faces, a search twice as long from another seed found one lower by over 0.1 eV for 29 (18%), by 1.12 eV at most, and only a higher one for 25. It found one for 1 of the 2 that had none.", "In 14 random cases with no spin in the narrower cells, VASP's r²SCAN+rVV10 gave the saddles' heights over their two ends within 0.008 eV of this program's on average (1.0% of their mean size), and 0.04 eV at worst."], "search": "The learned potential PET-MAD relaxed 56 starts, and then 32 changes to the lowest. Another learned potential relaxed the lowest again. DFT relaxed 4 of the proposed structures.", "reaction": "0.5 H2(g) → H*", "its_energy_eV": {"covered": {"rev-vdW-DF2": -0.45, "r²SCAN+rVV10": -0.57, "optB88-vdW": -0.38, "RPBE": -0.31, "range": "0.26 eV, 61% of their mean size (0.19 eV without RPBE)", "signs": "agree"}, "clean": {"rev-vdW-DF2": -0.52, "r²SCAN+rVV10": -0.64, "optB88-vdW": -0.46, "RPBE": -0.37}}, "rise_from_the_clean_face_eV": {"rev-vdW-DF2": 0.07, "r²SCAN+rVV10": 0.07, "optB88-vdW": 0.08, "RPBE": 0.06, "range": "0.02 eV, of values near zero (0.01 eV without RPBE)", "signs": "agree"}, "in_rev-vdW-DF2": {"bonded": "H to 3 Rh", "bonded_on_the_clean_face": "H to 3 Rh", "bonds_to_the_slab_Å": {"H1–Rh(s)": [1.84, 1.87, 1.87]}, "bader_charge_e": -0.14, "work_function_eV": {"the_layer_alone": 4.18, "with_it": 4.16}, "wavenumbers_cm-1": "622 680 1159", "to_the_nearest_spectators_Å": ["H1–N(l) 3.16", "H1–N(l) 3.16", "H1–N(l) 3.16"], "structure_Å": "H1 0.00 0.00 1.03; Rh(s) 0.02 -1.56 0.01; Rh(s) -1.34 0.77 0.02; Rh(s) 1.36 0.76 0.01; N(l) 0.00 -3.16 1.19; N(l) 2.73 1.58 1.19; N(l) -2.73 1.58 1.17"}, "run_times": ["a search for a fragment's layers with the learned potential PET-MAD (104 atoms): 1,187 s on 16 vCPUs (AMD EPYC).", "anneals by molecular dynamics, and relaxations with a learned potential, and not DFT (72 atoms): 93 s on one shared H100.", "relaxations with a learned potential, and not DFT, 2 runs (72 to 73 atoms): 1 s each on one shared H100.", "rev-vdW-DF2 relaxation of a slab in our DFT code, 8 runs (72 to 73 atoms): 35 to 101 s each on 16 vCPUs (AMD EPYC, Intel Xeon).", "rev-vdW-DF2 single point on a slab in our DFT code, with a search for lower electronic states, 3 runs (72 to 73 atoms): 18 to 360 s each on 16 vCPUs (AMD EPYC).", "a search for a fragment's poses with the learned potential PET-MAD (65 atoms): 43 s on 16 vCPUs (AMD EPYC).", "a search for a fragment's poses among spectators with the learned potential PET-MAD (73 atoms): 87 s on 16 vCPUs (Intel Xeon).", "r²SCAN+rVV10 single point on a slab in our DFT code, with a search for lower electronic states, 2 runs (72 to 73 atoms): 89 to 252 s each on 16 vCPUs (AMD EPYC, Intel Xeon).", "optB88-vdW single point on a slab in our DFT code, with a search for lower electronic states, 2 runs (72 to 73 atoms): 37 to 67 s each on 16 vCPUs (AMD EPYC).", "RPBE single point on a slab in our DFT code, with a search for lower electronic states, 2 runs (72 to 73 atoms): 25 to 51 s each on 16 vCPUs (AMD EPYC, Intel Xeon).", "rev-vdW-DF2 force constants of an adsorbate by finite differences in our DFT code (73 atoms): 77 s on 16 vCPUs (AMD EPYC)."]}